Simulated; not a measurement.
{"formula": "PdPb2", "space_group": "I4/mcm", "property": "relaxed structure and ground state", "method": {"name": "rVV10", "program": "VASP 6.6.1", "in_general": "The crystal is relaxed with density functional theory in VASP, a plane-wave PAW code, using rVV10, a nonlocal van der Waals functional, with spin. DFT starts from a learned potential's guess (PET-MAD or PET-OMat) where that lies near the starting structure, and from the starting structure too where the guess goes far. A few collinear magnetic orders are tried wherever a moment survives, and the relaxation keeps the starting symmetry unless such an order lowers it. All this is at 0 K, for perfectly ordered crystals, without zero-point energy, spin–orbit coupling or a Hubbard U. VASP gives the energies, forces and stresses, and our own optimiser moves the atoms and the cell, with the stress corrected for the finite cutoff."}, "structure": {"cell": {"a": 7.081, "c": 5.992}, "sites": [["Pd", "4a", 0, 0, 0.25], ["Pb", "8h", 0.1625, 0.6625, 0]], "relaxed_in": "rVV10", "starting_structure": "a measured one from the Crystallography Open Database", "before_relaxation": {"space_group": "I4/mcm", "cell": {"a": 6.865, "c": 5.844}, "sites": [["Pd", "4a", 0, 0, 0.25], ["Pb", "8h", 0.1636, 0.6636, 0]]}}, "values": {"volume_Å3_per_atom": 25.04, "density_g_per_cm3": 11.51, "formation_energy_eV_per_atom": -0.176, "band_gap_eV": 0.0, "magnetic_order": "none"}, "measured": ["Measured at an unlisted temperature: a = 6.865 Å and c = 5.844 Å (Havinga et al., Journal of the Less-Common Metals 27, 169, 1972; COD 1524520). The relaxed volume is 9.1% larger. In the measured cell, the relaxed fractional coordinates put every atom within 0.02 Å of its measured place."], "notes_on_the_results": {"notes": ["Relaxed PdPb₂: space group I4/mcm, 6 atoms in the primitive cell, 25.04 Å³ per atom, 11.51 g/cm³", "Neighbours: Pd has 2 Pd at 3.00 Å and 8 Pb at 3.05 Å. Pb has 4 Pd at 3.05 Å and 11 Pb at 3.25 to 3.78 Å.", "Formation energy: −0.176 eV per atom, from fcc Pd (space group Fm-3m, ferromagnetic in rVV10, unlike the real metal) and fcc Pb (space group Fm-3m).", "Magnetism: no moments. No lower state came from starting with parallel spins.", "Band gap (rVV10): none, so it is a metal. The density of states at the Fermi level, averaged over about 0.1 eV, is 0.56 per eV per atom."]}, "run_times": {"this_calculation": ["VASP, rVV10 single point, 4 runs (6 atoms): from 46 s (192 k-points, light settings) to 84 s (192 k-points, spin-polarised, light settings) on 16 vCPUs, summing to 4.3 min.", "The learned potential PET-OMat, finite-difference Hessian to precondition DFT's relaxation, 2 runs (6 atoms): 9 to 11 s each on 4 vCPUs (Intel Xeon).", "VASP, rVV10 relaxation, 2 runs (6 atoms): 2.9 min (5×5×5 k-mesh, 5 steps) and 4.0 min (7×7×7 k-mesh, 4 steps) on 16 vCPUs (AMD EPYC).", "VASP, rVV10 single point with band energies (6 atoms, 7×7×7 k-mesh, bands at 95 k-points): 2.0 min on 16 vCPUs (AMD EPYC).", "Together these used 3.5 vCPU-hours."]}}